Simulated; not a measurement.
{"title": "Te(C₂H₅)₂(g) → TeC₂H₅* + C₂H₅*, at two bonded surface atoms (bare In and bare As) on InAs(110)", "sort": "dissociative adsorption", "process": "epitaxy on InAs from the vapour, or its doping, pretreatment or contamination", "equation": "Te(C₂H₅)₂(g) → TeC₂H₅* + C₂H₅*", "surface": "InAs(110): unreconstructed, and the face of cleavage rather than the usual one of growth. It is clean. The site is two bonded surface atoms (In and As), which are bare. In the equation, * marks a group on the surface.", "molecules": ["diethyl telluride"], "series": [{"series": "dissociative adsorption, as the reaction changes (crystal: InAs; face: (110); cover of the other sites: none; at two bonded surface atoms (bare In and bare As))", "what_changes": "the reaction", "here": "Te(C₂H₅)₂(g) → TeC₂H₅* + C₂H₅*"}, {"series": "dissociative adsorption, as the crystal changes (reaction: Te(C₂H₅)₂(g) → TeC₂H₅* + C₂H₅*; face: (110); cover of the other sites: none; site: two bonded surface atoms)", "what_changes": "the crystal", "here": "InAs, at two bonded surface atoms (bare In and bare As)"}], "method": {"slab": "The slab has 5 atomic layers, and was built at the bulk's r²SCAN+rVV10 lattice constants. Its lowest layer is held, as is the underside's ending of H. The top's reconstruction and cover were chosen, and weren't tested against others. For this record DFT relaxed all but the 24 held atoms of the slab's 72 (In₃₀As₃₀H₁₂), in a periodic cell of 12.90 by 12.17 Å at 90° (1.57 nm²) that is 27.5 Å high.", "dft": "Plane-wave PAW DFT in our DFT code, with a cutoff of 510 eV (around which the plane waves fade out), a 2×2 mesh of k-points shifted from Γ by 0.5 and 0.5 of a step, Gaussian smearing of 0.02 eV and a dipole correction. Each gas is one molecule in a box, at the same cutoff. Structures were converged on r²SCAN+rVV10's own forces, to 0.03 eV/Å unless a doubt says otherwise, by our optimiser, in which a learned potential only chooses the next point. Each energy is then a single point with a search for lower electronic states, magnetic ones included. The values in HSE06-D3(BJ), rev-vdW-DF2, RPBE and ωB97M-V are such single points on r²SCAN+rVV10's structures, and not those methods' own minima or saddles. RPBE has no dispersion term, so can put a state that dispersion binds, as it does a large adsorbed molecule, far too high.", "search": "Paths were searched with the potential PET-MAD (PET-MAD-S 1.6, learned from r²SCAN without spin), with D3(BJ) added. From 2 choices of reacting atoms it relaxed 141 poses with the bonds half made, tried to climb from 24 of them to saddles, and drove the bonds from 10 other starts, and found 8 paths, repeats included. The choices were of these sorts: TeC₂H₅ goes to the In atom and C₂H₅ to the As atom; TeC₂H₅ goes to the As atom and C₂H₅ to the In atom. 2 of the lowest paths were then tried in DFT. The record gives one that runs downhill from the gas if there is one, and otherwise the lowest, preferring those without side reactions. Each saddle has a negative curvature in DFT, and was followed down on both sides. A lower path, or another reaction altogether, may exist. Any barrier between the gas and the path's start wasn't searched for in DFT.", "zero_point_terms": "They are harmonic, from the vibrations of 17 atoms at and around the reacting bonds, with all the others held. Each is for r²SCAN+rVV10's own states, and needn't suit a method whose value is between others. None is given for a value whose free molecule isn't wholly among those atoms.", "warnings": "The optimiser's points go through the program's interface for dynamics, which can warn of a trajectory's energy whenever the search jumps to an unrelated structure. A real change of electronic state at a given structure shows against its single point, and is then listed as a doubt."}, "known_errors": ["This sort of step missed our check against measurements. Against 3 measured activation energies of hydrides' and HCl's sticking on Si(001) and Ge(001), with zero-point terms added and the lowest of our mechanisms for each, r²SCAN+rVV10 was off by 0.33 eV on average (98% of their mean size), and too low in each. On the same structures the error was 0.26 eV (77%) in HSE06-D3(BJ), 0.21 eV (62%) in rev-vdW-DF2, 0.19 eV (57%) in RPBE. An apparent activation energy of sticking is only a rough measure of the saddle's energy from the gas.", "In 94 random steps of this kind, a second search with two to four times the tries found a path more than 0.1 eV lower, or one with no barrier, in 6, where barriers averaged 1.0 eV. Six slower ones hadn't ended, and neither search can find a mechanism that wasn't among its routes.", "On our structures, mostly of non-metals, VASP's single points repeated 133 of r²SCAN+rVV10's barriers to 0.008 eV on average (1% of their mean size), and 159 reaction energies to 0.012 eV (1%). A finer k-mesh moved such values by under 0.01 eV on average (under 1%), and by 0.17 eV at most.", "Energies are electronic ones, extrapolated to no smearing, with no zero-point, thermal or entropy terms and no spin–orbit coupling. They hold for this slab and coverage, and the slab's size wasn't varied for this case."], "reacting_bonds": {"site_and_mechanism": "TeC₂H₅ goes to the In atom and C₂H₅ to the As atom", "bonds_to_form": ["Te73–In8", "C74–As4"], "bonds_to_break": ["Te73–C74"]}, "outcome": "One saddle was found on the path.", "values": [{"quantity": "barrier", "definition": "The energy of the saddle less that of the adsorbed complex. The path itself starts 0.05 eV above the latter, and no barrier between those two was calculated.", "eV": {"r²SCAN+rVV10": 1.84, "HSE06-D3(BJ)": 1.99, "rev-vdW-DF2": 1.68, "RPBE": 1.56, "ωB97M-V": 2.29}, "agreement": "The slab's 4 methods with dispersion span 0.61 eV, or 33% of r²SCAN+rVV10's value.", "zero_point_term_to_add_eV": {"r²SCAN+rVV10": -0.06}}, {"quantity": "saddle's energy from the gas", "definition": "The energy of the saddle less that of the reactants apart. It's negative where the saddle lies below the gas's level.", "eV": {"r²SCAN+rVV10": 0.47, "HSE06-D3(BJ)": 0.38, "rev-vdW-DF2": 0.48, "RPBE": 1.36, "ωB97M-V": 0.91}, "agreement": "The slab's 4 methods with dispersion agree on the sign, and span 0.53 eV, or 113% of r²SCAN+rVV10's value. RPBE, without dispersion, has the same sign as r²SCAN+rVV10."}, {"quantity": "reverse barrier", "definition": "The energy of the saddle less that of the path's end.", "eV": {"r²SCAN+rVV10": 2.0, "HSE06-D3(BJ)": 2.23, "rev-vdW-DF2": 1.81, "RPBE": 1.67, "ωB97M-V": 2.53}, "agreement": "The slab's 4 methods with dispersion span 0.72 eV, or 36% of r²SCAN+rVV10's value.", "zero_point_term_to_add_eV": {"r²SCAN+rVV10": -0.06}}, {"quantity": "adsorption energy", "definition": "The energy of the adsorbed complex less that of the reactants apart. It's negative where the gas binds, before it reacts. Only places near the reacting sites were searched.", "eV": {"r²SCAN+rVV10": -1.37, "HSE06-D3(BJ)": -1.62, "rev-vdW-DF2": -1.2, "RPBE": -0.21, "ωB97M-V": -1.38}, "agreement": "The slab's 4 methods with dispersion agree on the sign, and span 0.42 eV, or 31% of r²SCAN+rVV10's value. RPBE, without dispersion, has the same sign as r²SCAN+rVV10."}, {"quantity": "reaction energy", "definition": "The energy of the path's end less that of the reactants apart. It's negative where the step releases energy. The product is the minimum in which this path ends, and may not be the lowest.", "eV": {"r²SCAN+rVV10": -1.53, "HSE06-D3(BJ)": -1.85, "rev-vdW-DF2": -1.33, "RPBE": -0.31, "ωB97M-V": -1.62}, "agreement": "The slab's 4 methods with dispersion agree on the sign, and span 0.52 eV, or 34% of r²SCAN+rVV10's value. RPBE, without dispersion, has the same sign as r²SCAN+rVV10."}], "rate_constants": {"about": "log₁₀ of rates in s⁻¹ over one saddle at one site, by harmonic transition-state theory. Each takes its method's energies, and r²SCAN+rVV10's quantum vibrations of the atoms that the zero-point terms cover, with those under 50 cm⁻¹ raised to that. The spread is that of the methods with dispersion. It isn't the whole error, since tunnelling, other paths, anharmonic motion and the other atoms' entropy are left out. None is given where a barrier is too low for the theory, or from a molecule that the method binds by under 3kT. They haven't been checked against measurements, and aren't rates of growth or etching.", "tables": [{"of": "From the adsorbed complex over the saddle. The molecule can desorb instead, so this doesn't rank gases by how readily they react.", "rates": [{"celsius": 400, "log10_per_second": {"r²SCAN+rVV10": 0.2, "HSE06-D3(BJ)": -1.0, "rev-vdW-DF2": 1.3, "RPBE": 2.2, "ωB97M-V": -3.2}, "spread_in_decades": 4.5}, {"celsius": 550, "log10_per_second": {"r²SCAN+rVV10": 2.7, "HSE06-D3(BJ)": 1.7, "rev-vdW-DF2": 3.6, "RPBE": null, "ωB97M-V": -0.1}, "spread_in_decades": 3.7}, {"celsius": 700, "log10_per_second": {"r²SCAN+rVV10": 4.4, "HSE06-D3(BJ)": 3.6, "rev-vdW-DF2": 5.2, "RPBE": null, "ωB97M-V": 2.0}, "spread_in_decades": 3.2}]}, {"of": "Backwards from the path's end over the saddle.", "rates": [{"celsius": 400, "log10_per_second": {"r²SCAN+rVV10": -1.0, "HSE06-D3(BJ)": -2.7, "rev-vdW-DF2": 0.5, "RPBE": 1.5, "ωB97M-V": -5.0}, "spread_in_decades": 5.5}, {"celsius": 550, "log10_per_second": {"r²SCAN+rVV10": 1.8, "HSE06-D3(BJ)": 0.4, "rev-vdW-DF2": 2.9, "RPBE": 3.8, "ωB97M-V": -1.5}, "spread_in_decades": 4.4}, {"celsius": 700, "log10_per_second": {"r²SCAN+rVV10": 3.6, "HSE06-D3(BJ)": 2.5, "rev-vdW-DF2": 4.6, "RPBE": 5.3, "ωB97M-V": 0.9}, "spread_in_decades": 3.7}]}]}, "states": {"about": "All of these are r²SCAN+rVV10's, unless a key names another method. An atom's number is its place in the cell, and a bonded neighbour is any atom within about 1.3 times the sum of the covalent radii, which at a saddle can be a mere contact. Energies count from the surface before the step, with any arriving gas far away. An imaginary wavenumber is from DFT's curvature along a direction that the optimiser's model gave, so its size is a lower limit. A slab's gap and edges are those of the whole thin slab at its k-points, surface states and underside included, so they aren't the material's own. Those points omit Γ, so they can overstate even the slab's gap, and serve only to compare states. Where a molecule has no bound empty level, its LUMO is a state of its box. The dipole is the whole cell's, and is positive where its positive end is on top.", "in_order": [{"state": "the surface before the step", "is": "a minimum", "bonded_neighbours_Å": {"As4": "In7 2.61, In8 2.61, In16 2.65", "In8": "As20 2.60, As5 2.61, As4 2.61"}, "bader_charges_e": {"As4": -0.68, "In8": 0.74}, "gap_eV": {"r²SCAN+rVV10": 1.79, "HSE06-D3(BJ)": 2.13}, "band_edges_from_the_vacuum_eV": {"r²SCAN+rVV10": {"highest_filled": -5.36, "lowest_empty": -3.57}, "HSE06-D3(BJ)": {"highest_filled": -5.51, "lowest_empty": -3.38}}, "dipole_e_Å": 0.12}, {"state": "the arriving gas", "is": "a molecule of C₄H₁₀Te", "lengths_Å": {"Te73–C74": 2.16}, "bonded_neighbours_Å": {"Te73": "C74 2.16, C81 2.16", "C74": "H80 1.09, H79 1.09, C75 1.52, Te73 2.16"}, "bader_charges_e": {"Te73": 0.35, "C74": -0.23}, "homo_lumo_gap_eV": {"r²SCAN+rVV10": 3.63, "HSE06-D3(BJ)": 4.23}}, {"state": "the adsorbed complex", "is": "a minimum off the path, the lowest that was found with the gas whole, which may lie at another site", "energy_eV": -1.37, "lengths_Å": {"Te73–C74": 2.17, "Te73–In8": 3.0, "Te73–As11": 3.8}, "bonded_neighbours_Å": {"In8": "As20 2.62, As5 2.65, As4 2.65, Te73 3.00", "As11": "In2 2.61, In3 2.61, In23 2.67", "Te73": "C74 2.17, C81 2.17, In8 3.00", "C74": "H80 1.09, H79 1.09, C75 1.52, Te73 2.17"}, "bader_charges_e": {"In8": 0.75, "As11": -0.72, "Te73": 0.48, "C74": -0.25, "sum over the atoms from the gas": 0.17}, "gap_eV": {"r²SCAN+rVV10": 1.8, "HSE06-D3(BJ)": 2.14}, "dipole_e_Å": 0.78}, {"state": "the path's start", "is": "a minimum", "energy_eV": -1.31, "lengths_Å": {"Te73–In8": 2.99, "C74–As4": 3.99, "Te73–C74": 2.17}}, {"state": "the saddle", "is": "a saddle", "energy_eV": 0.47, "lengths_Å": {"Te73–In8": 2.92, "C74–As4": 2.65, "Te73–C74": 2.99}, "angles_deg": {"C74–Te73–In8": 68, "Te73–C74–As4": 104}, "imaginary_wavenumber_per_cm": 283, "bonded_neighbours_Å": {"As4": "In7 2.61, In16 2.67, In8 2.70", "In8": "As20 2.60, As5 2.65, As4 2.70, Te73 2.92", "Te73": "C81 2.18, In8 2.92", "C74": "H79 1.07, H80 1.07, C75 1.48"}, "bader_charges_e": {"As4": -0.67, "In8": 0.77, "Te73": 0.01, "C74": -0.09, "sum over the atoms from the gas": 0.02}, "gap_eV": {"r²SCAN+rVV10": 1.26, "HSE06-D3(BJ)": 1.58}, "dipole_e_Å": 0.67}, {"state": "the path's end", "is": "a minimum", "energy_eV": -1.53, "lengths_Å": {"Te73–In8": 2.76, "C74–As4": 1.99, "Te73–C74": 4.74}, "bonded_neighbours_Å": {"As4": "C74 1.99, In7 2.63, In16 2.67, In8 2.71", "In8": "As20 2.63, As5 2.63, As4 2.71, Te73 2.76", "Te73": "C81 2.19, In8 2.76", "C74": "H79 1.09, H80 1.09, C75 1.52, As4 1.99"}, "bader_charges_e": {"As4": -0.31, "In8": 0.8, "Te73": -0.13, "C74": -0.23, "sum over the atoms from the gas": -0.49}, "gap_eV": {"r²SCAN+rVV10": 1.43, "HSE06-D3(BJ)": 1.85}, "dipole_e_Å": 0.26}]}, "structures": {"about": "Positions in Å of the reacting groups and the atoms that hold them, with the vacuum along +z. The slab is periodic in its plane, so two bonded atoms may be printed a cell apart. The minima and saddles are r²SCAN+rVV10's.", "the path's start": "As4 2.20 4.30 16.30; As5 6.46 4.23 16.26; In7 0.03 5.54 15.58; In8 4.36 5.75 15.77; In16 2.17 3.01 14.00; As20 4.30 7.49 13.82; Te73 4.64 7.57 18.13; C74 4.13 5.89 19.41; C75 4.51 6.10 20.86; H76 4.22 5.22 21.45; H77 5.59 6.22 20.98; H78 4.02 6.97 21.29; H79 3.06 5.76 19.27; H80 4.63 5.03 18.96; C81 6.78 7.33 18.38; C82 7.37 8.28 19.40; H83 8.45 8.13 19.46; H84 7.20 9.32 19.12; H85 6.96 8.13 20.40; H86 6.92 6.28 18.63; H87 7.18 7.52 17.38", "the saddle": "As4 2.19 4.37 16.19; As5 6.41 4.26 16.26; In7 -0.04 5.57 15.54; In8 4.38 5.91 15.83; In16 2.18 2.91 13.95; As20 4.31 7.53 13.79; Te73 4.50 7.60 18.20; C74 2.80 5.19 18.63; C75 2.20 4.69 19.89; H76 1.16 4.38 19.71; H77 2.75 3.86 20.31; H78 2.15 5.50 20.63; H79 2.33 6.00 18.11; H80 3.75 4.81 18.29; C81 6.60 7.19 18.60; C82 7.11 7.96 19.80; H83 8.17 7.75 19.95; H84 6.99 9.03 19.66; H85 6.58 7.67 20.71; H86 6.69 6.11 18.71; H87 7.11 7.49 17.68", "the path's end": "As4 2.23 4.59 15.91; As5 6.44 4.22 16.31; In7 -0.17 5.62 15.56; In8 4.53 6.02 16.03; In16 2.18 2.90 13.86; As20 4.32 7.48 13.85; Te73 4.45 7.64 18.25; C74 2.25 3.50 17.58; C75 1.33 2.29 17.57; H76 0.29 2.58 17.39; H77 1.63 1.58 16.79; H78 1.37 1.77 18.53; H79 2.02 4.19 18.39; H80 3.30 3.20 17.69; C81 6.58 7.37 18.65; C82 7.03 8.27 19.78; H83 8.10 8.13 19.97; H84 6.87 9.32 19.53; H85 6.49 8.06 20.71; H86 6.73 6.31 18.88; H87 7.09 7.62 17.72"}, "run_times": ["relaxations with the learned potential PET-MAD and D3(BJ) (72 atoms): 22 s on 8 vCPUs (AMD EPYC).", "search for the step's paths with the learned potential PET-MAD and D3(BJ) (87 atoms): 1,976 s on 16 vCPUs (AMD EPYC).", "r²SCAN+rVV10 relaxation in our DFT code, with the learned potential PET-MAD choosing the steps, 4 runs (72 to 87 atoms): 62 to 339 s each on 16 vCPUs (AMD EPYC, Intel Xeon).", "r²SCAN+rVV10 single point in our DFT code, with a search for lower electronic states, 7 runs (72 to 87 atoms): 103 to 533 s each on 16 vCPUs (AMD EPYC, AMD EPYC 9755, Intel Xeon, Intel Xeon 6975P-C, Intel Xeon Platinum 8488C).", "r²SCAN+rVV10 relaxation of a molecule in our DFT code, with the learned potential PET-MAD choosing the steps (15 atoms): 37 s on 8 vCPUs (AMD EPYC).", "r²SCAN+rVV10 single point of a molecule in our DFT code, with a search for lower electronic states (15 atoms): 90 s on 8 vCPUs (Intel Xeon).", "r²SCAN+rVV10 search for saddles and their ends in our DFT code, with the learned potential PET-MAD choosing the steps (87 atoms): 1,512 s on 16 vCPUs (Intel Xeon).", "rev-vdW-DF2 single point of a molecule in our DFT code, with a search for lower electronic states (15 atoms): 21 s on 8 vCPUs (AMD EPYC).", "RPBE single point of a molecule in our DFT code, with a search for lower electronic states (15 atoms): 26 s on 8 vCPUs (Intel Xeon).", "HSE06-D3(BJ) single point of a molecule in our DFT code, with a search for lower electronic states (15 atoms): 58 s on 8 vCPUs (Intel Xeon).", "ωB97M-V single point of a molecule in our DFT code, with a search for lower electronic states (15 atoms): 158 s on 8 vCPUs (Intel Xeon).", "rev-vdW-DF2 single point in our DFT code, with a search for lower electronic states (72 atoms): 68 s on 16 vCPUs (AMD EPYC).", "RPBE single point in our DFT code, with a search for lower electronic states (72 atoms): 62 s on 16 vCPUs (AMD EPYC).", "HSE06-D3(BJ) single point in our DFT code, with a search for lower electronic states (72 atoms): 30 s on one H200.", "ωB97M-V single point in our DFT code, with a search for lower electronic states (72 atoms): 80 s on one H200.", "rev-vdW-DF2 single points on 3 structures in our DFT code, with a search for lower electronic states (87 atoms): 541 s on 16 vCPUs (AMD EPYC 9755).", "RPBE single points on 3 structures in our DFT code, with a search for lower electronic states (87 atoms): 403 s on 16 vCPUs (Intel Xeon 6975P-C).", "HSE06-D3(BJ) single points on 3 structures in our DFT code, with a search for lower electronic states (87 atoms): 88 s on one H100.", "ωB97M-V single points on 3 structures in our DFT code, with a search for lower electronic states (87 atoms): 269 s on one H100.", "r²SCAN+rVV10 force constants by finite differences in our DFT code, 4 runs (72 to 87 atoms): 476 to 3,116 s each on 16 vCPUs (AMD EPYC, Intel Xeon 6975P-C).", "r²SCAN+rVV10 force constants by finite differences in our DFT code (15 atoms): 448 s on 8 vCPUs (Intel Xeon)."]}